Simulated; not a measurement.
{"formula": "DyZnTl", "space_group": "P6_3/mmc", "property": "orbital make-up of the electronic states", "method": {"name": "r²SCAN, with Löwdin's projections of the states", "program": "our DFT code", "known_error": "In our tests on 61 crystals, our DFT code and VASP agreed within 0.05 eV on a centre and 1 point on a share nine times in ten, but another choice of orbitals often changes a share by 10 to 60% of itself, and typically moves a centre by 0.1 eV, or by 0.3 for an early metal's d and 0.7 for a metal's p."}, "notes": ["Our DFT code projects the states on free atoms' orbitals, made orthogonal by Löwdin's method, and our own script averages over energy, so counts and shares are approximate.", "A shell's centre is the mean energy of the middle 80% of its filled states, over all its element's atoms, and its marks are the means around their 10% and 90% points. Its count includes its share of the bonds, so a formally empty shell has one too.", "In our tests against measurement (in arXiv:1505.05245 and arXiv:2007.11150), r²SCAN put the d states of Zn and Cd 1.6 to 3.2 eV too high.", "Energies are from the Fermi level, and states are counted down to −17 eV. A shell may have gaps between its marks, so its centre is a mean and needn't be a level. Weight in a distant band can pull a mark far out, and the centre too.", "Densities of states are of both spins, and are converged to about 5%, except beside narrow peaks and in dips. Those at the Fermi level are averaged over about 0.1 eV, so beside a steep edge they take in its tail.", "The rest of the states lies in shells that aren't named, such as most elements' outer s, or in no orbital, as between the atoms. Most metals' empty p shells aren't projected on, so their neighbours' counts and shares take in part of that weight.", "The d shell of Dy is wide enough to take in part of the neighbours' states, so its weight in the filled states and at the Fermi level can be too high.", "These states are calculated without spin–orbit coupling, which would split Tl 6p.", "The remaining notes are on the crystal's structure and ground state.", "A real form can lie above another if it is made at high pressure or temperature. DFT can also misrank two forms, as r²SCAN puts rutile above anatase, and hcp Co above bcc.", "Dy is calculated as trivalent, with its 4f electrons held in the core, so their moment and levels are left out. Its PAW file is pslibrary's, regenerated with an added f projector that was set by agreement with VASP.", "The ground state's values with spin–orbit coupling are our DFT code's without it, plus the changes that VASP finds in r²SCAN, since our DFT code can't add it with our PAW files that hold 4f electrons in the core."], "values": {"filled_shells": {"Dy 5d": {"electrons_per_atom": 2.3, "centre_eV": -2.14, "lower_mark_eV": -7.2, "upper_mark_eV": -0.2}, "Zn 3d": {"electrons_per_atom": 9.9, "centre_eV": -7.54, "lower_mark_eV": -7.8, "upper_mark_eV": -7.3}, "Tl 6s": {"electrons_per_atom": 1.4, "centre_eV": -7.38, "lower_mark_eV": -8.9, "upper_mark_eV": -3.5}, "Tl 6p": {"electrons_per_atom": 2.9, "centre_eV": -2.26, "lower_mark_eV": -5.6, "upper_mark_eV": -0.5}}, "states_at_the_fermi_level_per_eV_per_atom": 0.46, "mean_states_per_eV_per_atom_in_ranges_from_the_fermi_level": {"−1.5 to 0 eV": 0.56, "−0.3 to 0 eV": 0.61, "0 to 0.3 eV": 0.31, "0 to 1.5 eV": 0.37}, "shares_at_the_fermi_level_percent": {"Dy 5d": 72, "Tl 6p": 18, "Zn 3d": 1, "Tl 6s": 1, "the rest": 9}, "states_at_the_fermi_level_per_eV_per_atom_of_its_element": {"Dy 5d": 0.99, "Zn 3d": 0.014, "Tl 6s": 0.007, "Tl 6p": 0.26}}, "structure": {"cell": {"a": 4.627, "c": 7.332}, "sites": [["Dy", "2a", 0, 0, 0], ["Zn", "2c", "1/3", "2/3", 0.25], ["Tl", "2d", "1/3", "2/3", 0.75]], "relaxed_in": "r²SCAN", "starting_structure": "a calculated one from the Materials Project"}, "ground_state": {"method": "r²SCAN", "program": "our DFT code", "energy_above_hull_meV_per_atom": 57, "magnetic_order_without_4f_moments": "none"}, "notes_on_the_results": {"notes": ["Within 1.5 eV of the Fermi level the density of states, per eV and atom and averaged over about 0.1 eV, is highest (0.66) at −0.20 eV. It stays above half of that from −2.28 to +0.08 eV, which reaches beyond those 1.5 eV. Within 1.5 eV of the Fermi level it is lowest (0.27) at +0.20 eV.", "The remaining notes are on the crystal's structure and ground state.", "The crystal lies 57 meV per atom above another structure of this formula, one from OQMD in space group P6_3mc."]}, "run_times": {"this_property": ["Our DFT code, r²SCAN single point with density of states (6 atoms, 405 k-points, 2,304-point k-mesh for the density of states): 32 s on 4 vCPUs (AMD EPYC)."]}}